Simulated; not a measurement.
{"property": "core-level binding energies and their shifts (XPS)", "surface": "bare NiAl(110)", "species": "H2S (hydrogen sulfide), adsorbed whole. Its S is bonded to 1 Ni of the surface.", "structure_from": "r²SCAN+rVV10 in our DFT code relaxed it, after a search with a learned potential. It's the lowest structure found in which the adsorbate stays whole, and its reactions, which may lead lower, weren't searched for. In that functional it lies at -0.46 eV from the clean slab and the free adsorbate.", "series": ["Core levels after adsorption of the hydrides of Si, P, S and Cl on bare NiAl(110), changing the element", "Core levels after adsorption of the hydrides of group 16 on bare NiAl(110), changing the element", "Core levels after adsorption of H2S and the thiols, RSH, on bare NiAl(110), changing the group R", "Core levels after adsorption of H2S on bare silicides and aluminides, changing the compound"], "slab": "The slab was cut from the bulk crystal, with 4 atomic layers. The lowest 2 are held at the bulk's places. Here its cell has 32 Ni, 32 Al, S and 2 H in all, on 0.92 nm², which makes 1.08 of the added species per nm².", "definition": "A binding energy is the energy that takes one electron out of that atom's core shell, with the other electrons relaxed and the nuclei held, as in the main line of an X-ray photoelectron spectrum (XPS). It counts from the Fermi level. For a shift from a gas, the clean face's work function is added. A shift is this line less the other, so that a positive one is a higher binding energy. Its initial-state part is the change in the depth of the shell's Kohn–Sham level without a hole, and its final-state part is the rest, which is negative where the hole is better screened. Satellites, multiplets and vibrations are left out.", "method": "Plane-wave PAW DFT in VASP 6.6.1, in r²SCAN, RPBE and PBEsol, all on that one structure, with a cutoff of 450 eV, real-space projectors, Gaussian smearing of 0.15 eV, a Γ-centred 3×3 mesh, and the Coulomb kernel cut off across the vacuum. The PAW files are Ni, Al_GW, S_GW and H. Each energy is the difference of two self-consistent total energies, with and without the hole (ΔSCF). The hole is spherical and has no spin, and the rest of the core is frozen. The runs have no spin. The electron goes to the Fermi level. Our own classical correction, for a charge and its mirror image with the calculated dipole, takes out the repulsion of the hole's periodic images. Charges are Bader's, from critic2, and count the hole's own. They're only a rough guide to a shift, since a hole makes its atom's basin swell, and the border between two atoms of one element moves easily. So a species' gain of Bader electrons overstates what the hole draws from the slab, most of all where its atom is bonded to the surface. A bond here is a distance within about 0.4 Å of the sum of two covalent radii.", "scale": "The calculation gives only differences, so each functional is made to match one measured line of each element, which no shift depends on: S 2p3/2 at 170.2 eV in H2S gas (as given by Jolly, 1980); Ni 2p3/2 at 852.8 eV from the Fermi level in NiAl (as given by Hsu et al., 1988); Al 2p3/2 at 72.7 eV from the Fermi level in aluminium (as given by Preobrajenski et al., 2021).", "known_errors": "Our lab check was on faces of metals, clean and with atoms or small molecules. r²SCAN missed 19 measured shifts of the substrate's own top atoms by 0.07 eV on average, or 20% of their mean size (RPBE by 0.06 eV and PBEsol by 0.06 eV), and by 0.1 at most, and had the right sign in 15 of the 15 of 0.2 eV or more. It missed 34 binding energies by 0.20 eV on average, or 0.05% (RPBE by 0.26 eV and PBEsol by 0.27 eV), and by 0.7 at most. In a change of those from one species or surface to another it missed by 0.29 eV, or 23% of the changes' mean size. That met our own marks. It had no case like this one, with such a species on this sort of substrate, so these values' errors may be larger. The scale of Al is set in a metallic crystal, and carries over to other materials less well. On such scales r²SCAN's binding energies of gases were off from measurements by -0.1 to +0.1 eV for Sn, -1.2 to -0.3 eV for Ti, -1.1 to -0.3 eV for Cr, +0.3 to +0.4 eV for Fe and +0.2 to +0.9 eV for Co (at most 0.3%), and no other element was tested. A distance between such a line and another element's has that error too, and shifts between like compounds should be surer. On the molecules by which we chose the PAW files, r²SCAN's shifts differed on average from those of all-electron PySCF, whose whole core relaxes, by 0.29 eV for S (6%; 6 molecules; 0.05 eV in the final-state part alone), 0.08 eV for Ni (8%; 3 molecules; 0.23 eV in the final-state part alone) and 0.15 eV for Al (6%; 6 molecules; 0.09 eV in the final-state part alone). In tests on Al, Cu or Ru, a line moved by 0.02 eV on average and 0.07 at most with the holes twice as far apart, at the same coverage (6 holes, in PBEsol); by 0.01 eV on average and 0.02 at most with a finer k-mesh (6 holes, in PBEsol); by 0.04 eV on average and 0.14 at most with a cutoff of 600 eV and exact projectors (6 holes, in r²SCAN). At the top of a tall species the holes' distance moved one by 0.11 eV. No thicker slab of a metal was tested. No shift of a surface species from a free molecule was checked against measurements, and such a one also has the error of the face's vacuum level. The lines are for this coverage, and include the field of the species in the other cells. In three PBEsol tests outside metals, a quarter of the coverage moved a line by 0.14 to 0.37 eV, or 14 to 27% of the species' change to the vacuum level. A line also depends on its structure: bonds 0.02 Å shorter moved one molecule's Hf 4f by 0.22 eV.", "substrate": {"about": "Its own lines are of a hole in a supercell of 128 atoms of the bulk crystal, at the slab's calculated lattice. The scales' crystals have lattices of their own, so even a pure metal's line can differ a little from the one that sets its scale.", "binding_energy_eV": {"Ni 2p3/2": {"r²SCAN": 852.87, "RPBE": 852.87, "PBEsol": 852.87}, "Al 2p3/2": {"r²SCAN": 72.42, "RPBE": 72.48, "PBEsol": 72.46}}, "clean_face's_work_function_eV": {"r²SCAN": 4.83, "RPBE": 4.62, "PBEsol": 4.81}, "work_function_with_the_species_in_r²SCAN_eV": 4.15}, "lines": [{"line": "S 2p3/2", "atom": "S1", "which_is": "S in H2S, bonded to 2 H, and to Ni of the surface", "atoms_like_it_with_itself": 1, "bond_lengths_ang": {"H": [1.35, 1.35], "surface Ni": [2.26]}, "height_over_the_clean_face's_outermost_heavy_atom_ang": 2.3, "binding_energy_eV": {"r²SCAN": 164.01, "RPBE": 163.95, "PBEsol": 163.94}, "shifts": [{"from": "free H2S's S bonded to 2 H", "eV": {"r²SCAN": -1.36, "RPBE": -1.63, "PBEsol": -1.45}, "initial-state_part_in_r²SCAN_eV": 2.13, "final-state_part_in_r²SCAN_eV": -3.49}], "in_r²SCAN": {"bader_charge_without_and_with_the_hole_e": [0.04, -0.16], "species'_gain_of_bader_electrons_with_the_hole": 0.67, "correction_for_the_hole's_images_already_included_eV": -0.01}}, {"line": "Ni 2p3/2", "atom": "Ni2", "which_is": "surface Ni bonded to 6 Al and 4 Ni, and to S of the species", "atoms_like_it_with_itself": 1, "bond_lengths_ang": {"Al": [2.51, 2.51, 2.53, 2.53, 2.54, 2.54], "Ni": [2.9, 2.9, 2.92, 2.95], "species S": [2.26]}, "height_over_the_clean_face's_outermost_heavy_atom_ang": 0.1, "binding_energy_eV": {"r²SCAN": 852.78, "RPBE": 852.76, "PBEsol": 852.76}, "shifts": [{"from": "the substrate's own line", "eV": {"r²SCAN": -0.09, "RPBE": -0.11, "PBEsol": -0.11}, "initial-state_part_in_r²SCAN_eV": 0.05, "final-state_part_in_r²SCAN_eV": -0.14}], "in_r²SCAN": {"bader_charge_without_and_with_the_hole_e": [-1.23, -0.47], "correction_for_the_hole's_images_already_included_eV": 0.0}}], "agreement_of_the_functionals": {"shifts_whose_sign_they_agree_on": 1, "shifts_whose_sign_they_disagree_on": 0, "other_shifts_within_0.1_eV_of_zero_in_one_or_more": 1, "their_mean_span": "0.14 eV, or 20% of the shifts' mean size"}, "clean_face's_top_atoms'_binding_energies_in_r²SCAN_eV": ["Ni bonded to 6 Al and 4 Ni, 0.2 Å deep: 852.50", "Ni bonded to 8 Al and 6 Ni, 2.1 Å deep: 852.83"], "structure": {"about": "In Å, with z along the outward normal. The atoms with lines are numbered, and the rest of the species and the slab's nearest atoms follow.", "cell_ang": [[11.43, 0.0, 0.0], [-5.715, 8.082, 0.0], [0.0, 0.0, 19.0]], "atoms": ["S1 0.00 0.00 0.00", "Ni2 -0.01 -0.07 -2.26", "H 0.88 -0.90 0.50", "H -1.06 -0.69 0.49", "Al -1.47 -2.10 -2.37", "Al 1.47 -2.10 -2.36", "Al 1.40 -0.05 -4.36", "Al -1.41 -0.05 -4.36", "Al 1.46 2.00 -2.35", "Al -1.47 2.00 -2.35", "Ni 2.89 -0.05 -2.50", "Ni -2.90 -0.05 -2.50", "Ni 0.00 -2.06 -4.40", "Ni 0.00 1.96 -4.40"]}, "run_times": ["the ground state of a slab in VASP, in PBEsol and then RPBE and then r²SCAN (67 atoms): 654 s on 16 vCPUs (AMD EPYC).", "a core hole of a slab in VASP, in PBEsol and then RPBE and then r²SCAN, 2 runs (67 atoms): 685 to 807 s each on 16 vCPUs (AMD EPYC)."]}